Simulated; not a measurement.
{"formula": "ZrMo2O8", "space_group": "Pmn2_1", "property": "large polarons", "method": {"name": "r²SCAN, by Fröhlich's model and Feynman's solution of it, from the band masses, the Born charges and the vibrations at Γ", "program": "dft", "known_error": "In our tests on six simple semiconductors and halides, the electrons' coupling lay within 20% of the value that follows from measurements in five (listed by Devreese, arXiv:cond-mat/0004497) and was half of it in CuCl (whose measured phonon we took from memory), and holes, edges of d or f bands and compounds of Pb, Bi or Po weren't tested."}, "notes": ["Masses are in electron masses, at the polar phonons' energy from each band edge, and α is the Fröhlich coupling. The model leaves out short-range forces, which can trap a carrier whatever its α.", "Here k is in the reciprocal vectors of the cell that is given.", "The remaining notes are on the crystal's structure and ground state.", "A real form can lie above another if it is made at high pressure or temperature. DFT can also misrank two forms, as r²SCAN puts rutile above anatase, and hcp Co above bcc.", "In a wide-gap oxide of Ti, V, Nb, Ta, Mo or W, the gap in r²SCAN is typically 0 to 15% below the measured edge of absorption, by our tests."], "caution": "The crystal's structure or ground state is in some doubt; see the notes after the results.", "values": {"electron_frohlich_coupling": 3.02, "electron_polaron_binding_meV": 212, "electron_polaron_mass_m_e": 1.8, "hole_frohlich_coupling": 5.62, "hole_polaron_binding_meV": null, "hole_polaron_mass_m_e": null, "mean_longitudinal_polar_phonon_meV": 68}, "structure": {"cell": {"a": 5.908, "b": 7.34, "c": 9.195}, "sites": [["Zr", "2a", 0, 0.2389, 0], ["Mo", "2a", 0, 0.0781, 0.4012], ["Mo", "2a", 0, 0.5459, 0.6759], ["O", "2a", 0, 0.127, 0.2119], ["O", "2a", 0, 0.2757, 0.4992], ["O", "2a", 0, 0.3495, 0.7952], ["O", "2a", 0, 0.724, 0.7926], ["O", "4b", 0.2433, 0.9454, 0.447], ["O", "4b", 0.2455, 0.4197, 0.0725]], "relaxed_in": "r²SCAN", "starting_structure": "a calculated one from the Materials Project"}, "ground_state": {"method": "r²SCAN", "program": "dft", "energy_above_hull_meV_per_atom": 8, "magnetic_order": "none"}, "notes_on_the_results": {"notes": ["ε∞ is 3.46 and ε₀ is 11.8, and 1/ε∞ − 1/ε₀, as a mean over directions, is 0.204. The longitudinal polar modes that screen most lie between 31 and 124 meV. One mean stands for them only roughly.", "Electrons, at the zone-boundary point k = (0, 0.5, 0): the conductivity mass is 0.94, and α uses ⟨√m⟩² = 0.97. Summed over the polar modes, α is 3.02, and with a mean phonon of 67 meV the length √(ħ/2mω) is 7.6 Å. The polaron is bound by 212 meV, and its mass is 1.8.", "Holes, at the zone-boundary point k = (0.5, 0, 0.5): the conductivity mass is 3.2, and α uses ⟨√m⟩² = 3.4, over 2 bands. Summed over the polar modes, α is 5.62, and with a mean phonon of 68 meV the length √(ħ/2mω) is 4.1 Å. The polaron is bound by 422 meV, and its mass is 23. The bands' mixing, which is left out, would make the polaron heavier. The polaron's binding and mass count as no value, since so strongly coupled a carrier may well trap itself and hop, which a large polaron's model doesn't describe. Another valley, 0.09 eV further from the gap, is left out.", "The remaining notes are on the crystal's structure and ground state.", "The crystal lies 8 meV per atom above another structure of this formula, a measured one (COD 1540280) in space group C2/c."]}, "run_times": {"this_property": ["r²SCAN DFPT Γ-point phonons, permittivity and Born charges with their ground state (22 atoms, 24 k-points, 96-point k-mesh for the field's response in a reduced basis): 14 min on 16 vCPUs (Intel Xeon).", "r²SCAN single point with band energies, 2 runs (22 atoms, 24 k-points, bands at 56 k-points): 12 to 28 s each on 16 vCPUs.", "r²SCAN single point with band energies, 3 runs (22 atoms, 24 k-points): from 21 s (bands at 11 k-points) to 23 s (bands at 14 k-points) on 4 vCPUs (AMD EPYC), summing to 66 s.", "Together these used 3.9 vCPU-hours."]}}